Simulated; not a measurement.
{"material": "amorphous Ta₂O₅ on Si", "family": "amorphous insulators on silicon, germanium and other cubic channels", "design": {"channel": "Si", "host": "Ta", "guest": null, "share": 0.1, "nitrogen": 0}, "what": "one periodic stack of amorphous Ta₂O₅ and Si(001), with two interfaces", "formula": "Ta30O91Si88", "method": "A stack is periodic, with two abrupt interfaces on Si(001), and has no native oxide, interlayer, hydrogen or fixed charge. The insulator has just enough extra anions to take the electrons of the faces' cut bonds. The insulator was melted and quenched between the faces by the learned potential PET-MAD, with every mass set to 25 u, under restraints that keep the channel whole, its back bonds free of anions, the anions apart and the film unpolarised. Then r²SCAN relaxed it for up to about eight steps at one k-point, with the channel's inner planes held, and lined up the two sides by the potentials at their atoms. The insulator's edges are medians over 6 cells of the glass alone, which PET-MAD quenched and r²SCAN relaxed. They are from PBE0 with 1/ε∞ of exact exchange, in one snapshot of PET-MAD's zero-point and 300 K vibrations. The channel's edges are HSE06's at r²SCAN's lattice, with the valence edge raised as spin–orbit coupling raises r²SCAN's. The code is our DFT code, but for the channel's lattice and spin–orbit shift and the glass's ε∞, which are VASP's.", "check_against_measurements": {"summary": "This method failed its check, against internal photoemission from one group on 12 channels and photoemission from seven groups on silicon. Between channels, a change in the insulator's conduction edge over the channel's valence edge was 0.68 eV off (root mean square), where 0.5 was allowed and predicting no change gives 0.70. A change of insulator was 0.69 eV off for electrons, against 0.64, and 0.87 for holes, against 0.92. Without silica, both were about twice as far off as predicting no change. Against internal photoemission, the conduction edges of insulators other than silica lay 0.5 eV too low on silicon, on average, and 0.5 eV too high on germanium. Barriers for holes were 0.7 eV too high on average, and Al₂O₃'s and HfO₂'s on silicon 0.9 to 2.3 eV too high. Nine of the alloy channels weren't compared, SiGe among them. The channel's gap, which the barrier for electrons subtracts, is unchecked, as are the density, the permittivity and the bonds.", "properties": {}}, "caveats": ["The potential feels no long-range field, and it sets where the ions near the interface end up, and so the interface's dipole. Melting eight pairs again in r²SCAN moved their mean barriers by up to 0.7 eV, and the standard errors leave that out.", "A stack has a gap if r²SCAN gives it over 0.3 eV at its one k-point. The others are averaged in, and the mean is unsound if they are the majority.", "By our own rule, a cell is partly crystallised if its cations' strongest Bragg peak is over half a perfect crystal's. Glassy ones have 0.15 to 0.4 of it, and some lie between.", "The hybrid's gaps of these glasses can miss those of real films by about 2 eV either way. Silica's is 9.9 eV against a measured 8.9 (Afanas'ev and Stesmans, 2000)."], "against_photoemission": "In this design's mean, the barrier for holes is 0.93 eV above one group's measured value.", "this_stack": {"electron_barrier_ev": 0.54, "hole_barrier_ev": 4.022, "r2scan_gap_at_one_k_point_ev": 0.851}, "mean_of_all_stacks": {"electron_barrier_ev": 0.481, "hole_barrier_ev": 4.081, "percent_with_a_gap": 60.0}, "partly_crystallised": false, "strongest_bragg_peak_of_the_cations": 0.218, "mean_atom_of_the_channel_faces": {"bonds_to_insulator_anions": 2.0, "bonds_to_insulator_cations": 0.0, "bonds_along_the_face": 0.0, "share_with_under_four_bonds": 0.0}, "largest_force_left_ev_angstrom": 0.591, "quench_ps": 13.8, "structure_from_learned_potential": {"lattice_angstrom": [[10.88, 0.0, 0.0], [0.0, 10.88, 0.0], [0.0, 0.0, 31.845]], "sites_fractional": [["Si", 0.0313, 0.0131, 0.4279], ["Si", 0.2244, 0.2326, 0.4299], ["Si", 0.974, 0.488, 0.4224], ["Si", 0.2671, 0.7791, 0.4225], ["Si", 0.4792, 0.9775, 0.4264], ["Si", 0.7641, 0.2875, 0.43], ["Si", 0.5323, 0.5208, 0.4254], ["Si", 0.7438, 0.7222, 0.4262], ["Si", 0.1238, 0.3748, 0.3856], ["Si", 0.375, 0.1292, 0.3869], ["Si", 0.1302, 0.8843, 0.3791], ["Si", 0.3766, 0.6241, 0.3867], ["Si", 0.6299, 0.3795, 0.3813], ["Si", 0.872, 0.1251, 0.3916], ["Si", 0.6305, 0.8729, 0.387], ["Si", 0.8722, 0.6234, 0.3781], ["Si", 0.9963, 0.2472, 0.3439], ["Si", 0.2567, 0.0087, 0.3398], ["Si", 0.0023, 0.753, 0.3404], ["Si", 0.251, 0.4998, 0.3433], ["Si", 0.4997, 0.2506, 0.3426], ["Si", 0.7521, 0.0023, 0.3446], ["Si", 0.5019, 0.7502, 0.3429], ["Si", 0.7495, 0.4995, 0.3378], ["Si", 0.125, 0.125, 0.2989], ["Si", 0.375, 0.375, 0.2989], ["Si", 0.125, 0.625, 0.2989], ["Si", 0.375, 0.875, 0.2989], ["Si", 0.625, 0.125, 0.2989], ["Si", 0.875, 0.375, 0.2989], ["Si", 0.625, 0.625, 0.2989], ["Si", 0.875, 0.875, 0.2989], ["Si", 0.0, 0.0, 0.2562], ["Si", 0.25, 0.25, 0.2562], ["Si", 0.0, 0.5, 0.2562], ["Si", 0.25, 0.75, 0.2562], ["Si", 0.5, 0.0, 0.2562], ["Si", 0.75, 0.25, 0.2562], ["Si", 0.5, 0.5, 0.2562], ["Si", 0.75, 0.75, 0.2562], ["Si", 0.125, 0.375, 0.2135], ["Si", 0.375, 0.125, 0.2135], ["Si", 0.125, 0.875, 0.2135], ["Si", 0.375, 0.625, 0.2135], ["Si", 0.625, 0.375, 0.2135], ["Si", 0.875, 0.125, 0.2135], ["Si", 0.625, 0.875, 0.2135], ["Si", 0.875, 0.625, 0.2135], ["Si", 0.0, 0.25, 0.1708], ["Si", 0.25, 0.0, 0.1708], ["Si", 0.0, 0.75, 0.1708], ["Si", 0.25, 0.5, 0.1708], ["Si", 0.5, 0.25, 0.1708], ["Si", 0.75, 0.0, 0.1708], ["Si", 0.5, 0.75, 0.1708], ["Si", 0.75, 0.5, 0.1708], ["Si", 0.125, 0.125, 0.1281], ["Si", 0.375, 0.375, 0.1281], ["Si", 0.125, 0.625, 0.1281], ["Si", 0.375, 0.875, 0.1281], ["Si", 0.625, 0.125, 0.1281], ["Si", 0.875, 0.375, 0.1281], ["Si", 0.625, 0.625, 0.1281], ["Si", 0.875, 0.875, 0.1281], ["Si", 0.9981, 0.0025, 0.0831], ["Si", 0.2515, 0.2472, 0.0879], ["Si", 0.9948, 0.503, 0.0847], ["Si", 0.2466, 0.7533, 0.0844], ["Si", 0.5036, 0.996, 0.0848], ["Si", 0.7537, 0.2488, 0.0837], ["Si", 0.4963, 0.5054, 0.0871], ["Si", 0.7512, 0.7485, 0.0844], ["Si", 0.1274, 0.3753, 0.0475], ["Si", 0.3724, 0.1199, 0.0451], ["Si", 0.1181, 0.8693, 0.0396], ["Si", 0.3808, 0.6371, 0.0431], ["Si", 0.6201, 0.3785, 0.0465], ["Si", 0.88, 0.132, 0.0368], ["Si", 0.6335, 0.8784, 0.0408], ["Si", 0.8696, 0.6215, 0.0387], ["Si", 0.0459, 0.2359, 0.9979], ["Si", 0.2339, 0.0122, 0.0012], ["Si", 0.9665, 0.7705, 0.9947], ["Si", 0.2672, 0.4891, 0.0083], ["Si", 0.4695, 0.2774, 0.008], ["Si", 0.7665, 0.9914, 0.9936], ["Si", 0.5277, 0.7335, 0.9981], ["Si", 0.7167, 0.5113, 0.9993], ["O", 0.2707, 0.9904, 0.876], ["Ta", 0.3918, 0.8908, 0.9135], ["O", 0.2095, 0.2558, 0.5686], ["O", 0.4327, 0.4364, 0.5467], ["O", 0.2408, 0.1817, 0.6464], ["O", 0.8934, 0.2035, 0.8058], ["O", 0.7381, 0.1097, 0.7384], ["O", 0.6795, 0.0317, 0.8254], ["O", 0.3092, 0.2589, 0.918], ["O", 0.0298, 0.417, 0.7871], ["O", 0.2572, 0.0061, 0.7165], ["O", 0.2933, 0.9542, 0.9587], ["Ta", 0.647, 0.8568, 0.8364], ["Ta", 0.1976, 0.3876, 0.9226], ["O", 0.6361, 0.3053, 0.7953], ["O", 0.0278, 0.0595, 0.7272], ["O", 0.4313, 0.2391, 0.8473], ["O", 0.6201, 0.6201, 0.9843], ["Ta", 0.7861, 0.1852, 0.5894], ["Ta", 0.32, 0.6214, 0.8528], ["O", 0.181, 0.243, 0.8211], ["Ta", 0.1047, 0.2708, 0.6178], ["O", 0.0125, 0.5765, 0.4614], ["O", 0.0224, 0.7789, 0.7754], ["O", 0.472, 0.7921, 0.9551], ["O", 0.7081, 0.0501, 0.9544], ["Ta", 0.9921, 0.4179, 0.7215], ["Ta", 0.5569, 0.4706, 0.8023], ["Ta", 0.4109, 0.9415, 0.7547], ["O", 0.5282, 0.0359, 0.4695], ["O", 0.0915, 0.8215, 0.6963], ["O", 0.1834, 0.4915, 0.5362], ["Ta", 0.0061, 0.6732, 0.6813], ["O", 0.1181, 0.4415, 0.6138], ["O", 0.2637, 0.3002, 0.4741], ["O", 0.0166, 0.1513, 0.6575], ["O", 0.8683, 0.88, 0.985], ["O", 0.853, 0.7253, 0.6961], ["O", 0.3249, 0.4878, 0.887], ["Ta", 0.7401, 0.6827, 0.7491], ["O", 0.4882, 0.0386, 0.905], ["O", 0.038, 0.7121, 0.5369], ["O", 0.7822, 0.8425, 0.8766], ["O", 0.0888, 0.5864, 0.728], ["Ta", 0.1097, 0.0053, 0.8601], ["O", 0.9126, 0.504, 0.5666], ["O", 0.7754, 0.1986, 0.6474], ["O", 0.3662, 0.9959, 0.545], ["O", 0.2965, 0.756, 0.8878], ["O", 0.1812, 0.7451, 0.4627], ["Ta", 0.1192, 0.9051, 0.7481], ["Ta", 0.8707, 0.1234, 0.6932], ["O", 0.108, 0.3345, 0.6889], ["Ta", 0.6648, 0.8757, 0.6922], ["O", 0.8839, 0.2862, 0.7227], ["O", 0.967, 0.6432, 0.8464], ["Ta", 0.016, 0.3001, 0.8382], ["Ta", 0.029, 0.6128, 0.7925], ["O", 0.7517, 0.4292, 0.958], ["O", 0.6281, 0.5407, 0.7567], ["O", 0.1946, 0.6031, 0.8135], ["O", 0.9542, 0.248, 0.5867], ["Ta", 0.7411, 0.4293, 0.8974], ["O", 0.6225, 0.7123, 0.703], ["Ta", 0.5829, 0.3669, 0.5148], ["O", 0.6373, 0.873, 0.6315], ["Ta", 0.0661, 0.5688, 0.5749], ["O", 0.8156, 0.9699, 0.6766], ["Ta", 0.4817, 0.2072, 0.9052], ["Ta", 0.013, 0.7452, 0.4807], ["O", 0.9901, 0.7196, 0.9466], ["Ta", 0.2927, 0.3551, 0.5299], ["O", 0.5149, 0.2317, 0.9629], ["O", 0.3747, 0.8738, 0.4374], ["O", 0.7835, 0.7462, 0.5735], ["O", 0.4982, 0.4388, 0.4663], ["O", 0.6094, 0.8934, 0.5341], ["O", 0.6281, 0.0852, 0.5785], ["O", 0.6872, 0.2799, 0.4739], ["O", 0.3652, 0.3804, 0.9952], ["O", 0.5198, 0.8675, 0.7901], ["O", 0.0279, 0.8692, 0.8789], ["O", 0.9331, 0.5045, 0.6758], ["Ta", 0.7331, 0.165, 0.7928], ["O", 0.0512, 0.6743, 0.6228], ["O", 0.8459, 0.0197, 0.5766], ["O", 0.0289, 0.1544, 0.8739], ["O", 0.6782, 0.5354, 0.619], ["O", 0.6344, 0.2873, 0.8944], ["O", 0.2089, 0.5209, 0.9617], ["O", 0.4025, 0.4017, 0.7845], ["O", 0.1265, 0.1232, 0.442], ["O", 0.0981, 0.4136, 0.8758], ["O", 0.5149, 0.953, 0.7067], ["Ta", 0.7492, 0.5751, 0.5725], ["O", 0.6388, 0.4935, 0.8539], ["O", 0.8712, 0.3662, 0.868], ["O", 0.8779, 0.3834, 0.4395], ["O", 0.1341, 0.1172, 0.9876], ["O", 0.4586, 0.6155, 0.8197], ["O", 0.1105, 0.9951, 0.8023], ["O", 0.5235, 0.8257, 0.8733], ["O", 0.4116, 0.0934, 0.7806], ["O", 0.7986, 0.601, 0.9041], ["O", 0.837, 0.749, 0.4657], ["Ta", 0.9049, 0.7326, 0.8936], ["O", 0.2587, 0.2392, 0.741], ["O", 0.6339, 0.6257, 0.4389], ["Ta", 0.1735, 0.1543, 0.6998], ["Ta", 0.3358, 0.2466, 0.7974], ["O", 0.4681, 0.228, 0.523], ["O", 0.741, 0.8613, 0.7473], ["O", 0.8747, 0.5698, 0.7613], ["O", 0.2748, 0.8339, 0.7657], ["Ta", 0.7111, 0.9061, 0.5799], ["O", 0.006, 0.921, 0.4677], ["Ta", 0.508, 0.0498, 0.5297], ["O", 0.7091, 0.7158, 0.8081], ["O", 0.6542, 0.5276, 0.5262], ["O", 0.0647, 0.3134, 0.9537], ["O", 0.7057, 0.3087, 0.5581]]}, "structure_after_r2scan": {"lattice_angstrom": [[10.88, 0.0, 0.0], [0.0, 10.88, 0.0], [0.0, 0.0, 31.845]], "sites_fractional": [["Si", 0.0326, 0.0106, 0.4282], ["Si", 0.2228, 0.2283, 0.4274], ["Si", 0.9727, 0.4852, 0.4225], ["Si", 0.266, 0.7773, 0.4226], ["Si", 0.4758, 0.9736, 0.4259], ["Si", 0.7663, 0.2846, 0.4283], ["Si", 0.5339, 0.5209, 0.4238], ["Si", 0.7437, 0.7202, 0.4264], ["Si", 0.1222, 0.3737, 0.3853], ["Si", 0.3752, 0.1268, 0.3864], ["Si", 0.1304, 0.8828, 0.3793], ["Si", 0.3753, 0.623, 0.387], ["Si", 0.6308, 0.378, 0.3808], ["Si", 0.8729, 0.1218, 0.392], ["Si", 0.6301, 0.8716, 0.3878], ["Si", 0.8727, 0.6225, 0.3786], ["Si", 0.9951, 0.2459, 0.3436], ["Si", 0.256, 0.0074, 0.3394], ["Si", 0.002, 0.7523, 0.3404], ["Si", 0.2503, 0.499, 0.343], ["Si", 0.4995, 0.2498, 0.3421], ["Si", 0.7511, 0.0009, 0.3445], ["Si", 0.5016, 0.7492, 0.3431], ["Si", 0.7498, 0.4996, 0.3376], ["Si", 0.125, 0.125, 0.2989], ["Si", 0.375, 0.375, 0.2989], ["Si", 0.125, 0.625, 0.2989], ["Si", 0.375, 0.875, 0.2989], ["Si", 0.625, 0.125, 0.2989], ["Si", 0.875, 0.375, 0.2989], ["Si", 0.625, 0.625, 0.2989], ["Si", 0.875, 0.875, 0.2989], ["Si", 0.0, 0.0, 0.2562], ["Si", 0.25, 0.25, 0.2562], ["Si", 0.0, 0.5, 0.2562], ["Si", 0.25, 0.75, 0.2562], ["Si", 0.5, 0.0, 0.2562], ["Si", 0.75, 0.25, 0.2562], ["Si", 0.5, 0.5, 0.2562], ["Si", 0.75, 0.75, 0.2562], ["Si", 0.125, 0.375, 0.2135], ["Si", 0.375, 0.125, 0.2135], ["Si", 0.125, 0.875, 0.2135], ["Si", 0.375, 0.625, 0.2135], ["Si", 0.625, 0.375, 0.2135], ["Si", 0.875, 0.125, 0.2135], ["Si", 0.625, 0.875, 0.2135], ["Si", 0.875, 0.625, 0.2135], ["Si", 0.0, 0.25, 0.1708], ["Si", 0.25, 0.0, 0.1708], ["Si", 0.0, 0.75, 0.1708], ["Si", 0.25, 0.5, 0.1708], ["Si", 0.5, 0.25, 0.1708], ["Si", 0.75, 0.0, 0.1708], ["Si", 0.5, 0.75, 0.1708], ["Si", 0.75, 0.5, 0.1708], ["Si", 0.125, 0.125, 0.1281], ["Si", 0.375, 0.375, 0.1281], ["Si", 0.125, 0.625, 0.1281], ["Si", 0.375, 0.875, 0.1281], ["Si", 0.625, 0.125, 0.1281], ["Si", 0.875, 0.375, 0.1281], ["Si", 0.625, 0.625, 0.1281], ["Si", 0.875, 0.875, 0.1281], ["Si", 0.9991, 0.002, 0.0828], ["Si", 0.2515, 0.2465, 0.0883], ["Si", 0.9954, 0.5025, 0.085], ["Si", 0.2464, 0.7534, 0.0844], ["Si", 0.5034, 0.9957, 0.0852], ["Si", 0.7547, 0.2485, 0.0841], ["Si", 0.4974, 0.5049, 0.0867], ["Si", 0.7499, 0.7499, 0.0845], ["Si", 0.1274, 0.374, 0.048], ["Si", 0.3715, 0.1183, 0.0455], ["Si", 0.1186, 0.8679, 0.0385], ["Si", 0.3805, 0.638, 0.0427], ["Si", 0.6227, 0.3773, 0.0461], ["Si", 0.8791, 0.1313, 0.0371], ["Si", 0.6333, 0.881, 0.0407], ["Si", 0.8699, 0.622, 0.0393], ["Si", 0.0455, 0.2322, 1.0], ["Si", 0.2353, 0.0112, 0.0007], ["Si", 0.9619, 0.7715, 0.995], ["Si", 0.2689, 0.4865, 0.0096], ["Si", 0.4697, 0.2755, 0.0097], ["Si", 0.7651, 0.9943, 0.9941], ["Si", 0.53, 0.7353, 0.9991], ["Si", 0.7183, 0.5142, 0.0002], ["O", 0.2756, 0.9765, 0.8731], ["Ta", 0.4011, 0.893, 0.9132], ["O", 0.2271, 0.2366, 0.5604], ["O", 0.4412, 0.4353, 0.5454], ["O", 0.2461, 0.1968, 0.6455], ["O", 0.8906, 0.2019, 0.8071], ["O", 0.7274, 0.0886, 0.7256], ["O", 0.6861, 0.0392, 0.8131], ["O", 0.3018, 0.2545, 0.9209], ["O", 0.0119, 0.421, 0.7932], ["O", 0.2525, 0.0078, 0.7161], ["O", 0.2969, 0.956, 0.9574], ["Ta", 0.6528, 0.8676, 0.8309], ["Ta", 0.1904, 0.3852, 0.9246], ["O", 0.6329, 0.2969, 0.7849], ["O", 0.0309, 0.0627, 0.7233], ["O", 0.4206, 0.2378, 0.8483], ["O", 0.621, 0.6215, 0.9847], ["Ta", 0.787, 0.178, 0.584], ["Ta", 0.3274, 0.6125, 0.8537], ["O", 0.1762, 0.252, 0.8135], ["Ta", 0.1113, 0.246, 0.6053], ["O", 0.0108, 0.5725, 0.4624], ["O", 0.0223, 0.776, 0.7745], ["O", 0.482, 0.7967, 0.9547], ["O", 0.7084, 0.0506, 0.9539], ["Ta", 0.9649, 0.4122, 0.7297], ["Ta", 0.5691, 0.4709, 0.7978], ["Ta", 0.4064, 0.9417, 0.7537], ["O", 0.5261, 0.0311, 0.4697], ["O", 0.0909, 0.8089, 0.6955], ["O", 0.1911, 0.4814, 0.5381], ["Ta", 0.015, 0.6538, 0.6821], ["O", 0.1088, 0.4101, 0.612], ["O", 0.2701, 0.3024, 0.4699], ["O", 0.025, 0.166, 0.6541], ["O", 0.866, 0.8817, 0.9847], ["O", 0.861, 0.7093, 0.6937], ["O", 0.3215, 0.4813, 0.8885], ["Ta", 0.7446, 0.6906, 0.7451], ["O", 0.4887, 0.0457, 0.905], ["O", 0.0384, 0.7026, 0.5385], ["O", 0.7842, 0.8522, 0.8722], ["O", 0.0864, 0.5729, 0.7307], ["Ta", 0.1155, 0.9954, 0.8579], ["O", 0.9161, 0.4974, 0.568], ["O", 0.7867, 0.1968, 0.6421], ["O", 0.3573, 0.0016, 0.545], ["O", 0.3154, 0.7466, 0.8887], ["O", 0.1793, 0.7399, 0.4628], ["Ta", 0.1185, 0.905, 0.7445], ["Ta", 0.8823, 0.1218, 0.6879], ["O", 0.0974, 0.3222, 0.7111], ["Ta", 0.6719, 0.9098, 0.6954], ["O", 0.8573, 0.2707, 0.7293], ["O", 0.9635, 0.6444, 0.8472], ["Ta", 0.0124, 0.2944, 0.8406], ["Ta", 0.0311, 0.6144, 0.7943], ["O", 0.7588, 0.438, 0.9577], ["O", 0.625, 0.5509, 0.7513], ["O", 0.1957, 0.6055, 0.8148], ["O", 0.9599, 0.22, 0.576], ["Ta", 0.7432, 0.4333, 0.8975], ["O", 0.6262, 0.744, 0.7026], ["Ta", 0.5887, 0.3664, 0.5122], ["O", 0.6404, 0.8984, 0.635], ["Ta", 0.072, 0.5595, 0.5734], ["O", 0.8392, 0.9664, 0.6722], ["Ta", 0.4719, 0.214, 0.9075], ["Ta", 0.0123, 0.7405, 0.4813], ["O", 0.9802, 0.7178, 0.9463], ["Ta", 0.3074, 0.3495, 0.5254], ["O", 0.5127, 0.2233, 0.9647], ["O", 0.371, 0.8727, 0.4396], ["O", 0.773, 0.7382, 0.5771], ["O", 0.5007, 0.4387, 0.4655], ["O", 0.5914, 0.885, 0.538], ["O", 0.6276, 0.0879, 0.575], ["O", 0.6886, 0.2729, 0.4728], ["O", 0.3688, 0.3808, 0.9953], ["O", 0.5214, 0.8617, 0.7856], ["O", 0.0294, 0.8656, 0.8788], ["O", 0.933, 0.4859, 0.6786], ["Ta", 0.7426, 0.1697, 0.7794], ["O", 0.0748, 0.6473, 0.6249], ["O", 0.8396, 0.0066, 0.5727], ["O", 0.0471, 0.1495, 0.8732], ["O", 0.6764, 0.5183, 0.6175], ["O", 0.6068, 0.3241, 0.8972], ["O", 0.2059, 0.5177, 0.9631], ["O", 0.4069, 0.4045, 0.7864], ["O", 0.1275, 0.1205, 0.4437], ["O", 0.0956, 0.4114, 0.8764], ["O", 0.5117, 0.9731, 0.7074], ["Ta", 0.7505, 0.5644, 0.5724], ["O", 0.682, 0.48, 0.8411], ["O", 0.8728, 0.3458, 0.876], ["O", 0.8762, 0.3822, 0.4406], ["O", 0.1336, 0.1151, 0.9876], ["O", 0.4756, 0.6037, 0.8256], ["O", 0.1084, 0.9893, 0.7999], ["O", 0.5316, 0.8431, 0.8693], ["O", 0.3949, 0.0796, 0.7865], ["O", 0.7845, 0.6088, 0.9012], ["O", 0.8358, 0.7457, 0.4668], ["Ta", 0.898, 0.7372, 0.8932], ["O", 0.3044, 0.2361, 0.7344], ["O", 0.6336, 0.6245, 0.4398], ["Ta", 0.1866, 0.1694, 0.6993], ["Ta", 0.3381, 0.2478, 0.7965], ["O", 0.4694, 0.2279, 0.5215], ["O", 0.7673, 0.8665, 0.7458], ["O", 0.8711, 0.567, 0.7608], ["O", 0.2711, 0.83, 0.762], ["Ta", 0.7047, 0.8994, 0.5806], ["O", 0.0065, 0.9166, 0.4678], ["Ta", 0.5017, 0.0459, 0.5289], ["O", 0.7129, 0.7224, 0.8044], ["O", 0.6607, 0.5253, 0.5241], ["O", 0.0588, 0.31, 0.9549], ["O", 0.7125, 0.3111, 0.5566]]}, "definitions": "The barrier for holes is the channel's valence edge less the insulator's, and that for electrons is the insulator's conduction edge less the channel's. By our own rule, the glass's valence edge passes over one filled level for every 20 anions, which in oxides usually puts it 0.2 to 0.7 eV under the highest, and with nitrogen can put it further. Its conduction edge passes over up to as many empty levels that are spread over fewer than ten atoms.", "run_times": ["r²SCAN and HSE06 on the channel's crystal in our DFT code (8 atoms): 26 s on 16 vCPUs (Intel Xeon).", "melt, quench and vibrations of the glass with PET-MAD, 6 runs (98 atoms): 900 to 1,981 s each on 4 vCPUs (AMD EPYC, Intel Xeon).", "r²SCAN relaxation of the glass in our DFT code, 6 runs (98 atoms): 135 to 507 s each on 16 vCPUs (AMD EPYC, Intel Xeon).", "levels of the glass in our DFT code, once with HSE06 and twice with dielectric-dependent PBE0, 6 runs (98 atoms): 205 to 414 s each on 16 vCPUs (AMD EPYC).", "melt and quench of the insulator on the channel with PET-MAD, 10 runs (209 atoms): 581 to 1,205 s each on 16 vCPUs (AMD EPYC, Intel Xeon).", "r²SCAN relaxation of the stack in our DFT code, 10 runs (209 atoms): 126 to 290 s each on 16 vCPUs (AMD EPYC, Intel Xeon)."]}